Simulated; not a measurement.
{"formula": "La2CoCuN", "space_group": "P4/mmm", "property": "altermagnetism and spin splitting", "method": {"name": "r²SCAN", "program": "dft", "known_error": "Its classing of a given order agreed with a second analysis for all 137 antiferromagnets in our tests, so it is as sure as the calculated order and structure."}, "notes": ["The remaining notes are on the crystal's structure and ground state.", "r²SCAN can give a metal moments that are too large, or that the real one lacks, and can choose the wrong order."], "values": {"is_altermagnet": false, "largest_spin_moment_within_a_sphere_μB": 1.42}, "structure": {"cell": {"a": 5.209, "c": 3.644}, "sites": [["La", "2e", 0, 0.5, 0.5], ["Co", "1a", 0, 0, 0], ["Cu", "1c", 0.5, 0.5, 0], ["N", "1b", 0, 0, 0.5]], "relaxed_in": "r²SCAN", "starting_structure": "a calculated one from the Alexandria database"}, "ground_state": {"method": "r²SCAN", "program": "dft", "energy_above_hull_meV_per_atom": 114, "magnetic_order": "antiferromagnetic"}, "notes_on_the_results": {"notes": ["In the calculated order, spins are parallel out to 3.64 Å, and opposed in half of the Co–Co pairs at 5.21 Å and in half at 6.36 Å. The real crystal's pattern can be another.", "It isn't an altermagnet, since a translation takes one spin's atoms to the other's, which makes the two spins' bands the same at every k-point. None of the orders that were searched is one."]}}